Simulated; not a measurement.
{"formula": "Mn2GaS4", "space_group": "Fd-3m", "property": "band gap", "method": {"name": "HSE06, without phonons or spin–orbit coupling", "program": "dft", "known_error": "In our tests HSE06 and r²SCAN disagreed on which magnets are half-metals, as on Co₂MnSi and Co₂FeSi, and we have no test of one spin's gap against measurement."}, "notes": ["HSE06 exaggerates a metal's splitting of the spins, and can make a half-metal of one that really has no such gap, or no moments.", "The calculation keeps the crystal's symmetry, so it could miss a gap that needs orbitals or charges to order, or atoms to pair.", "The remaining notes are on the crystal's structure and ground state.", "Without a U, r²SCAN can turn an insulating sulfide or selenide with moments into a metal, as r²SCAN did GaV₄S₈ in our tests, though most such metals had no gap in HSE06 either.", "r²SCAN can give a metal moments that are too large, or that the real one lacks, and can choose the wrong order."], "structure": {"origin_choice": 2, "cell": {"a": 10.213}, "sites": [["Mn", "16c", 0, 0, 0], ["Ga", "8b", 0.375, 0.375, 0.375], ["S", "32e", 0.2446, 0.2446, 0.2446]], "relaxed_in": "r²SCAN", "starting_structure": "a calculated one from the Alexandria database"}, "values": {"band_gap_eV": 0.0, "gap_of_one_spin_eV": 1.49}, "ground_state": {"method": "r²SCAN", "program": "dft", "energy_above_hull_meV_per_atom": 35, "band_gap_eV": 0.0, "magnetic_order": "ferromagnetic"}, "notes_on_the_results": {"notes": ["It is a half-metal in HSE06: the minority spin has a gap of 1.49 eV, with the Fermi level about 1.1 eV above the gap's lower edge.", "In r²SCAN it isn't a half-metal."]}, "run_times": {"this_property": ["HSE06 single point with band energies (14 atoms, 4×4×4 k-mesh, bands at 3 k-points, spin-polarised): 49 s on 16 vCPUs (AMD EPYC).", "HSE06 single point with band energies (14 atoms, 4×4×4 k-mesh, bands at 3 k-points, spin-polarised): 59 s on 32 vCPUs (AMD EPYC).", "PBEsol+U single point, 2 runs (14 atoms, 2×2×2 k-mesh, spin-polarised): 5 to 7 s each on 4 vCPUs (AMD EPYC).", "PBEsol+U search for the lowest filling of the orbitals (14 atoms, 2×2×2 k-mesh, spin-polarised, light settings): 5 s on 4 vCPUs (AMD EPYC).", "Together these used 46 vCPU-minutes."]}}